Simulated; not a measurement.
{"formula": "Ti8Co3Al4", "space_group": "P-4m2", "property": "electric field gradients and quadrupole couplings", "method": {"name": "r²SCAN", "program": "dft", "known_error": "In our tests on 74 crystals, none a known magnet or with a U, 83 quadrupole couplings lay typically 10% from the measured ones, but small ones can be far off, and in four salts with nearly degenerate d orbitals Fe's Mössbauer splittings were mostly 1.6 to 3 times too large."}, "notes": ["The gradients are for atoms at rest. Vzz is the tensor's principal value of largest size. A coupling is the size of eQVzz/h, for the isotope's tabulated quadrupole moment Q (Stone, IAEA, INDC(NDS)-0833, 2021). A site's number counts its element's sites in the structure's order.", "The gradients are those of the magnetic state, whose order, uneven filling of the orbitals or slight distortion can give a site a gradient or an asymmetry that the structure's symmetry forbids. Where it makes a site's atoms differ, the largest is given. An NQR line leaves out the hyperfine field of that order, which would split it.", "The remaining notes are on the crystal's structure and ground state.", "r²SCAN puts the magnetic metals Cr, Fe and Co too low in energy beside many of their compounds, so one that has been made can seem unstable, most of all where that element is among its competing phases.", "r²SCAN can give a metal moments that are too large, or that the real one lacks, and can choose the wrong order."], "caution": "Some of these results are doubtful; see the notes after them.", "structure": {"cell": {"a": 4.029, "c": 14.26}, "sites": [["Ti", "2e", 0, 0, 0.25], ["Ti", "2f", 0.5, 0.5, 0.2575], ["Ti", "2g", 0, 0.5, 0.1004], ["Ti", "2g", 0, 0.5, 0.5887], ["Co", "1a", 0, 0, 0], ["Co", "1b", 0.5, 0.5, 0], ["Co", "1c", 0.5, 0.5, 0.5], ["Al", "2g", 0, 0.5, 0.3951], ["Al", "2g", 0, 0.5, 0.8926]], "relaxed_in": "r²SCAN", "starting_structure": "a calculated one from the Alexandria database"}, "values": {"sites": {"Ti1": {"Vzz_1e21_V_per_m2": -1.91, "asymmetry": 0.84, "isotope": "49Ti", "quadrupole_coupling_size_MHz": 11.4, "highest_NQR_line_MHz": 2.26}, "Ti2": {"Vzz_1e21_V_per_m2": 0.58, "asymmetry": 0.41, "isotope": "49Ti", "quadrupole_coupling_size_MHz": 3.47, "highest_NQR_line_MHz": 0.731}, "Ti3": {"Vzz_1e21_V_per_m2": -1.79, "asymmetry": 0.06, "isotope": "49Ti", "quadrupole_coupling_size_MHz": 10.7, "highest_NQR_line_MHz": 2.29}, "Ti4": {"Vzz_1e21_V_per_m2": 5.52, "asymmetry": 0.03, "isotope": "49Ti", "quadrupole_coupling_size_MHz": 33.0, "highest_NQR_line_MHz": 7.06}, "Co1": {"Vzz_1e21_V_per_m2": 1.32, "asymmetry": 0.0, "isotope": "59Co", "quadrupole_coupling_size_MHz": 13.4, "highest_NQR_line_MHz": 2.87}, "Co2": {"Vzz_1e21_V_per_m2": 1.13, "asymmetry": 0.0, "isotope": "59Co", "quadrupole_coupling_size_MHz": 11.5, "highest_NQR_line_MHz": 2.46}, "Co3": {"Vzz_1e21_V_per_m2": 2.72, "asymmetry": 0.0, "isotope": "59Co", "quadrupole_coupling_size_MHz": 27.6, "highest_NQR_line_MHz": 5.91}, "Al1": {"Vzz_1e21_V_per_m2": 1.5, "asymmetry": 0.07, "Vzz_axis": "at right angles to c", "isotope": "27Al", "quadrupole_coupling_size_MHz": 5.31, "highest_NQR_line_MHz": 1.59}, "Al2": {"Vzz_1e21_V_per_m2": 0.22, "asymmetry": 0.34, "Vzz_axis": "at right angles to c", "isotope": "27Al", "quadrupole_coupling_size_MHz": 0.797, "highest_NQR_line_MHz": 0.234}}}, "ground_state": {"method": "r²SCAN", "program": "dft", "energy_above_hull_meV_per_atom": 88, "magnetic_order": "ferromagnetic", "kind_of_order_is_decided_in_this_method": false}, "notes_on_the_results": {"notes": ["By Löwdin's projections, Al1's p orbital along the axis of Vzz holds 0.87 electrons, and the two across it 0.94 each on average; Al2's p orbital along the axis of Vzz holds 0.93 electrons, and the two across it 0.96 each on average. These counts move charge from anions to cations, so they compare only between sites with like neighbours, and to about 0.03 electron. In our tests an imbalance of under 0.2 electron followed the gradient poorly.", "At Ti1, Ti2, Ti3, Ti4, Co1, Co2 and Co3, a coarser mesh of k-points may change the gradient by up to a quarter, or by 0.04 × 10²¹ V/m² where it is small.", "Where the asymmetry is near 1, Vzz's sign and axis say little.", "The remaining notes are on the crystal's structure and ground state.", "The magnetic order is undecided, since the lowest states are too close to rank with confidence."]}, "run_times": {"this_property": ["r²SCAN single point with electric field gradients, 2 runs (15 atoms, spin-polarised): 2.6 min (392 k-points) and 3.5 min (768 k-points) on 16 vCPUs (Intel Xeon).", "r²SCAN single point (15 atoms, 392 k-points, spin-polarised): 2.9 min on 16 vCPUs (Intel Xeon).", "Together these used 2.4 vCPU-hours."]}}